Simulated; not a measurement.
{"material": "amorphous ZrSiO₄", "defect": "H in place of O", "method": "These results are calculated by density functional theory, in the hybrid HSE06 unless a key names another functional. The film is modelled by 6 periodic cells, with no surface, which were chosen from 8 for a low energy, a wide gap and few dangling bonds. First the learned potential PET-MAD-S 1.6 quenched them from the melt at about 70 K/ps, with springs to keep hot anions from pairing. r²SCAN then aged each by keeping whichever of over 100 local disturbances lowered it, and r²SCAN+rVV10 relaxed it to zero stress. Plain r²SCAN then relaxed its atoms once more. Each site is a random O atom of a cell. The film only relaxes about the defect, and isn't melted or annealed with it, so an impurity that was there during growth may be bonded otherwise. Our plane-wave PAW DFT code relaxed each charge at fixed volume and spin, first in r²SCAN (500 eV) from distorted starts and from the neighbouring charges' structures, and then in HSE06 (450 eV) from the best of those, at Γ. Spin–orbit coupling and zero-point motion are left out. Charged cells have Kumagai and Oba's correction, and vertical levels that of Gake et al., both in our own code, with the film's dielectric constants from perturbation theory in r²SCAN, at Γ in one to three of its cells.", "known_error": "In our tests, mostly on vacancies, H and main-group guests in oxides and nitrides, a site's thermodynamic level in HSE06 moved by 0.05 eV in VASP at the same structures (root mean square), by 0.2 in a cell four times as large, and by 0.2 with 60% more starts, which moved a mean of six sites by 0.1. Most hardly moved, and a few by 1 eV or more. Those starts moved HSE06's vertical levels by 0.4 eV, and formation energies in both HSE06 and r²SCAN by 0.2, apart from two sites in Si₃N₄. Where we compared them, HSE06's gaps of such cells lay from about 1.5 eV under measured ones (SiO₂ and AlN) to about 1 over (Nb₂O₅), so whether a level near an edge is in a real film's gap isn't settled.", "check_against_measurements": "In HSE06, eleven vertical levels in amorphous oxides were 0.9 eV from measured absorption, photoemission and detrapping energies (root mean square), which misses our bar of 0.6, though an absorption also has the attraction that these leave out. The error in a change was 1.2 eV, against 2.1 for predicting none. HSE06's thermodynamic levels in two silicate glasses failed against redox potentials in melts: under 80% of pairs were in order, and changes were worse than predicting none. A melt compensates each charge and these cells don't, and the errors follow the defect's charge, by about 1 eV for each unit.", "definitions": "A level is the Fermi level at which two relaxed charges are equal in energy, whatever barrier lies between them. A vertical level keeps the atoms of its first charge, and has no attraction between electron and hole. Each method's edges are its own highest filled and lowest empty levels of the same cell with nothing added. They can be tail states, and they and the film's own traps can lie on the miscoordinated atoms that a fast quench leaves. U is the level at which a charge gains an electron less that at which it loses one. It is given only at sites where every carrier is on or beside the defect, so its mean needn't be the difference of the mean levels. A carrier counts as spread if under about half of it lies in a sphere of 15 atoms' volume. So small a cell can't hold a shallow, hydrogen-like state. A state with no unpaired electron is spin-restricted. Each method has its own state of each charge, which is the lowest that it found, except that one with a spread carrier has to be 0.7 eV lower to count, and one with a carrier trapped elsewhere 0.5 eV. Charges that weren't tried can be lower, as the film itself can trap further carriers. A bond is any contact within 0.45 Å of the covalent radii's sum that no third atom bridges at over 80°. Formation energies have the Fermi level at the method's own valence edge, and exchange atoms with H₂ molecules and O₂ molecules. They leave out what the glass itself gained, where undoing the defect shows a gain. An atom's spin or share is that in its Voronoi cell.", "charges_tried": ["+1", "0", "−1"], "site": "6 of 6", "place_angstrom": [0.55, 1.43, 7.18], "bonds_of_the_O_that_was_there_in_r2scan": "Si at 1.61, Zr at 1.97 Å", "the_host_cells_atoms_by_number_of_bonds_in_r2scan": {"O": {"2": 35, "3": 34, "4": 3}, "Si": {"4": 18}, "Zr": {"5": 2, "6": 10, "7": 6}}, "structure_before_relaxing_made_from_the_r2scan_host": {"lattice_angstrom": [[11.493, 0.127, -0.229], [0.129, 11.53, 0.532], [-0.223, 0.533, 11.874]], "positions_angstrom": {"O1": [0.69, 11.19, 5.48], "O2": [3.76, 3.92, 1.26], "O3": [10.2, 10.14, 3.83], "O4": [6.95, 8.45, 7.84], "O5": [6.27, 6.02, 8.61], "O6": [3.19, 11.39, 8.85], "O7": [3.93, 5.15, 7.48], "O8": [8.71, 8.94, 1.39], "O9": [8.44, 11.08, 5.5], "O10": [2.68, 10.1, 6.4], "O11": [10.08, 3.16, 7.82], "O12": [5.23, 7.72, 4.8], "O13": [10.98, 7.57, 9.25], "O14": [10.46, 5.07, 10.06], "O15": [11.54, 8.64, 5.4], "O16": [4.95, 1.86, 7.53], "O17": [3.82, 9.1, 10.24], "O18": [7.54, 11.36, 7.92], "O19": [10.24, 3.72, 0.63], "O20": [3.02, 7.05, 5.9], "O21": [3.48, 1.28, 5.2], "O22": [6.88, 4.84, 4.14], "O23": [6.75, 7.47, 2.42], "O24": [1.28, 9.05, 11.17], "O25": [6.57, 9.98, 9.75], "O26": [8.97, 4.36, 5.8], "O27": [11.13, 8.78, 13.45], "O28": [5.29, 3.03, 3.14], "O29": [2.55, 6.64, 0.9], "O30": [4.29, 5.33, 4.16], "O31": [8.18, 4.93, 10.75], "O32": [4.55, 6.66, 10.72], "O33": [1.39, 9.73, 3.57], "O34": [9.21, 3.63, 3.26], "O35": [4.28, 10.37, 4.34], "O36": [6.21, 10.03, 1.52], "O37": [0.1, 1.9, 9.8], "O38": [2.37, 0.59, 2.05], "O39": [9.17, 9.41, 8.63], "O40": [11.55, 9.71, 7.76], "O41": [2.96, 7.49, 3.36], "O42": [4.43, 7.83, 7.79], "O43": [8.82, 8.46, 5.57], "O44": [0.95, 11.07, 9.72], "O45": [5.23, 10.45, 7.42], "O46": [7.61, 9.39, 3.67], "O47": [5.19, 3.4, 5.66], "O48": [7.07, 6.38, 6.16], "O49": [8.57, 1.82, 6.14], "O50": [11.35, 6.31, 6.96], "O51": [7.18, 7.32, 10.57], "O52": [2.22, 6.84, 8.62], "O53": [2.78, 11.99, 0.08], "O54": [0.15, 0.36, 0.32], "O55": [9.56, 6.41, 0.81], "O56": [5.38, 3.83, 9.91], "O57": [4.55, 0.02, 10.54], "O58": [10.07, 11.45, 10.59], "O59": [1.4, 2.62, 0.62], "O60": [7.43, 3.57, 7.74], "O61": [6.29, 3.94, 0.83], "O62": [5.07, 1.53, 1.05], "O63": [3.18, 9.65, 1.08], "O64": [9.4, 2.46, 10.74], "O65": [1.08, 3.78, 8.33], "O66": [8.83, 6.71, 8.18], "O67": [9.76, 8.74, 11.14], "O68": [8.99, 6.11, 3.79], "O69": [1.56, 5.66, 10.85], "O70": [0.67, 4.98, 2.42], "O71": [6.17, 1.0, 5.34], "Si72": [4.84, 1.78, 5.86], "Si73": [0.12, 2.5, 8.3], "Si74": [5.39, 4.18, 4.24], "Si75": [7.24, 8.97, 2.07], "Si76": [8.52, 4.61, 4.3], "Si77": [9.54, 4.05, 10.99], "Si78": [10.55, 1.3, 10.58], "Si79": [7.65, 9.83, 8.53], "Si80": [5.1, 3.08, 1.51], "Si81": [3.36, 6.64, 7.47], "Si82": [7.32, 6.81, 7.65], "Si83": [8.76, 3.23, 6.93], "Si84": [0.22, 9.81, 4.7], "Si85": [9.93, 8.02, 0.87], "Si86": [7.61, 0.58, 5.95], "Si87": [3.86, 6.85, 4.49], "Si88": [8.87, 9.81, 4.64], "Si89": [1.6, 1.04, 0.66], "Zr90": [2.65, 11.39, 4.5], "Zr91": [10.99, 9.79, 9.79], "Zr92": [1.9, 8.35, 1.93], "Zr93": [1.38, 11.11, 7.67], "Zr94": [9.2, 6.89, 10.25], "Zr95": [5.49, 4.02, 8.0], "Zr96": [1.93, 4.5, 0.93], "Zr97": [0.52, 5.55, 8.96], "Zr98": [2.58, 10.75, 10.82], "Zr99": [4.62, 11.22, 1.19], "Zr100": [10.51, 8.03, 7.04], "Zr101": [10.24, 4.96, 2.11], "Zr102": [5.49, 8.12, 9.6], "Zr103": [6.39, 4.79, -0.94], "Zr104": [2.58, 7.43, 10.82], "Zr105": [4.42, 9.31, 6.1], "Zr106": [7.33, 7.28, 4.37], "Zr107": [5.13, 11.56, 9.09], "H108": [0.55, 1.43, 7.18]}}, "gap_in_hse06_ev": 5.68, "gap_in_r2scan_ev": 4.44, "levels": [{"charges": "+1/0", "above_valence_edge_in_hse06_ev": 4.83, "below_conduction_edge_in_hse06_ev": 0.85, "above_valence_edge_in_r2scan_ev": 3.99, "notes_on_hse06": ["Here the spin changes on the atoms beside the H, and hardly on the H itself."]}, {"charges": "0/−1", "above_valence_edge_in_hse06_ev": 4.52, "below_conduction_edge_in_hse06_ev": 1.16, "above_valence_edge_in_r2scan_ev": 3.72, "notes_on_hse06": ["Here a carrier lies mainly on the film's atoms beyond the defect's first neighbours at charge −1, in a trap that the film has anyway or that the defect made."]}, {"charges": "+1/−1", "above_valence_edge_in_hse06_ev": 4.67, "below_conduction_edge_in_hse06_ev": 1.01, "above_valence_edge_in_r2scan_ev": 3.85, "notes_on_hse06": ["Here a carrier lies mainly on the film's atoms beyond the defect's first neighbours at charge −1, in a trap that the film has anyway or that the defect made."]}], "vertical_levels": [{"from_charge": "0", "to_charge": "+1", "above_valence_edge_in_hse06_ev": 3.88, "below_conduction_edge_in_hse06_ev": 1.79}], "states_in_hse06": [{"charge": "+1", "unpaired_electrons": 0, "lowest_of_the_charges_tried_at_fermi_levels": "below 4.67 eV", "formation_energy_in_hse06_ev": 1.09, "formation_energy_in_r2scan_ev": 2.0, "correction_included_in_hse06_ev": 0.13, "bonds_of_the_added_H": "Si at 1.52, Zr at 2.21 Å", "unpaired_electrons_tried_in_either_method": [0], "starts": {"HSE06": 1, "r²SCAN": 6}, "largest_force_ev_per_angstrom": 0.04, "relaxed_positions_of_atoms_that_moved_over_0.15_angstrom": {"O9": [8.3, 11.01, 5.53], "O10": [2.65, 9.95, 6.45], "O11": [10.01, 2.93, 7.78], "O21": [3.36, 1.25, 5.3], "O49": [8.46, 1.81, 6.03], "Zr93": [1.44, 10.97, 7.65], "H108": [0.55, 1.51, 7.35]}}, {"charge": "0", "unpaired_electrons": 1, "carriers": "on or beside the defect", "formation_energy_in_hse06_ev": 5.91, "formation_energy_in_r2scan_ev": 5.99, "bonds_of_the_added_H": "Si at 1.50, Zr at 2.30 Å", "atoms_with_most_spin": [{"atom": "Zr93", "spin": 0.57, "from_the_added_atom_angstrom": 2.3, "bonds": "O at 2.02, O at 2.07, O at 2.10, O at 2.18, H at 2.30, O at 2.31 Å"}], "unpaired_electrons_tried_in_either_method": [1], "starts": {"HSE06": 1, "r²SCAN": 11}, "largest_force_ev_per_angstrom": 0.028, "relaxed_positions_of_atoms_that_moved_over_0.15_angstrom": {"Zr93": [1.44, 10.92, 7.68], "H108": [0.55, 1.55, 7.36]}}, {"charge": "−1", "unpaired_electrons": 0, "carriers": "some trapped elsewhere in the film", "lowest_of_the_charges_tried_at_fermi_levels": "above 4.67 eV", "formation_energy_in_hse06_ev": 10.43, "formation_energy_in_r2scan_ev": 9.71, "correction_included_in_hse06_ev": 0.2, "bonds_of_the_added_H": "Zr at 1.95, Zr at 2.03 Å", "shortest_new_or_shortened_unbridged_contacts_between_the_films_cations": ["Si73–Zr93 at 2.95 Å"], "trapped_pairs": [{"what": "a pair of electrons", "mainly_on": [{"atom": "Si73", "share": 0.42, "from_the_added_atom_angstrom": 3.1, "bonds": "O at 1.66, O at 1.67, O at 1.71, Zr at 2.95 Å"}, {"atom": "Zr93", "share": 0.16, "from_the_added_atom_angstrom": 1.9, "bonds": "H at 1.95, O at 2.07, O at 2.09, O at 2.12, O at 2.26, O at 2.27, Si at 2.95 Å"}]}], "other_minima": [{"uncorrected_energy_over_this_in_hse06_ev": 0.53, "unpaired_electrons": 2}, {"uncorrected_energy_over_this_in_hse06_ev": 0.84, "unpaired_electrons": 2}], "unpaired_electrons_tried_in_either_method": [0, 2], "starts": {"HSE06": 4, "r²SCAN": 17}, "largest_force_ev_per_angstrom": 0.03, "relaxed_positions_of_atoms_that_moved_over_0.15_angstrom": {"O1": [0.5, 11.03, 5.51], "O3": [10.26, 9.85, 3.77], "O6": [3.08, 11.5, 8.89], "O9": [8.69, 11.16, 5.36], "O10": [2.59, 10.16, 6.56], "O11": [10.24, 3.22, 7.81], "O15": [11.59, 8.49, 5.49], "O18": [7.74, 11.16, 7.79], "O21": [3.81, 1.39, 4.96], "O25": [6.44, 10.05, 9.7], "O28": [5.45, 3.08, 3.1], "O33": [1.45, 9.58, 3.66], "O35": [4.11, 10.4, 4.46], "O38": [1.93, 0.71, 2.36], "O39": [9.02, 9.19, 8.97], "O40": [11.26, 9.85, 7.74], "O41": [3.05, 7.36, 3.33], "O47": [5.47, 3.4, 5.64], "O49": [8.78, 1.74, 6.28], "O53": [2.65, 11.86, 0.35], "O54": [-0.03, 0.45, 0.4], "O61": [6.23, 3.86, 0.7], "O65": [1.2, 3.65, 8.34], "O67": [9.89, 8.71, 11.23], "O71": [6.42, 0.99, 5.33], "Si72": [5.08, 1.78, 5.78], "Si73": [0.24, 2.3, 8.26], "Si84": [0.24, 9.62, 4.73], "Si86": [7.83, 0.52, 5.92], "Si89": [1.44, 1.05, 0.84], "Zr90": [2.51, 11.57, 4.76], "Zr93": [1.21, 11.24, 7.65], "Zr97": [0.52, 5.37, 8.93], "Zr107": [4.99, 11.59, 9.03], "H108": [1.78, 1.05, 5.89]}}]}